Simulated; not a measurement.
{"formula": "DyCrB4", "space_group": "Pbam", "property": "altermagnetism and spin splitting", "method": {"name": "r²SCAN", "program": "our DFT code", "known_error": "Its classing of a given order agreed with a second analysis for all 137 antiferromagnets in our tests, so it is as sure as the calculated order and structure."}, "notes": ["In the calculated order, spins are opposed in all of the Cr–Cr pairs at 2.42 Å and in none at 3.45 Å. The real crystal's pattern can be another.", "The class leaves out the moments of the 4f electrons that are held in the core, and so holds only while those have no order of their own.", "The remaining notes are on the crystal's structure and ground state.", "Dy is calculated as trivalent, with its 4f electrons held in the core, so their moment and levels are left out. Its PAW file is pslibrary's, regenerated with an added f projector that was set by agreement with VASP.", "r²SCAN can give a metal moments that are too large, or that the real one lacks, and can choose the wrong order."], "structure": {"cell": {"a": 5.935, "b": 11.476, "c": 3.453}, "sites": [["Dy", "4g", 0.1239, 0.1513, 0], ["Cr", "4g", 0.1262, 0.4173, 0], ["B", "4h", 0.0251, 0.6911, 0.5], ["B", "4h", 0.1132, 0.5465, 0.5], ["B", "4h", 0.1375, 0.9678, 0.5], ["B", "4h", 0.2178, 0.8154, 0.5]], "relaxed_in": "r²SCAN", "starting_structure": "a calculated one from the Materials Project"}, "values": {"is_altermagnet_without_4f_moments": false, "largest_spin_moment_within_a_sphere_without_4f_moments_μB": 1.64, "best_other_order_less_best_altermagnet_meV_per_magnetic_atom": -203}, "ground_state": {"method": "r²SCAN", "program": "our DFT code", "energy_above_hull_meV_per_atom": 0, "magnetic_order_without_4f_moments": "antiferromagnetic"}, "notes_on_the_results": {"notes": ["It isn't an altermagnet, since an inversion takes one spin's atoms to the other's, which makes the two spins' bands the same at every k-point. Of the orders that were searched, the best altermagnet lies 203 meV per Cr higher. That compares the best order of each sort on the structure and k-points of the search's rougher runs, and so leaves out what each gains by relaxing."]}}